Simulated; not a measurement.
{"formula": "HfPt5Zn4", "space_group": "P4/mmm", "property": "electric field gradients and quadrupole couplings", "method": {"name": "r²SCAN", "program": "dft", "known_error": "These runs use's own PAW data, which differ from the ground state's."}, "notes": ["The gradients are for atoms at rest. Vzz is the tensor's principal value of largest size. A coupling is the size of eQVzz/h, for the isotope's tabulated quadrupole moment Q (Stone, IAEA, INDC(NDS)-0833, 2021). A site's number counts its element's sites in the structure's order.", "Spin–orbit coupling is left out, which can move the gradients at and beside Hf and Pt. In our tests it moved some heavy elements' by next to nothing, and Bi's in Bi₂Se₃ by over half."], "caution": "Some of these results are doubtful; see the notes after them.", "values": {"sites": {"Hf": {"Vzz_1e21_V_per_m2": -6.09, "asymmetry": 0.0, "isotope": "177Hf", "quadrupole_coupling_size_MHz": 496, "highest_NQR_line_MHz": 106}, "Pt1": {"Vzz_1e21_V_per_m2": -5.3, "asymmetry": 0.0, "Vzz_axis": "along c"}, "Pt2": {"Vzz_1e21_V_per_m2": -11.0, "asymmetry": 0.0, "Vzz_axis": "along c"}, "Pt3": {"Vzz_1e21_V_per_m2": -5.85, "asymmetry": 0.0, "Vzz_axis": "along c"}, "Zn1": {"Vzz_1e21_V_per_m2": 0.36, "asymmetry": 0.0, "isotope": "67Zn", "quadrupole_coupling_size_MHz": 1.06, "highest_NQR_line_MHz": 0.317}, "Zn2": {"Vzz_1e21_V_per_m2": 0.62, "asymmetry": 0.0, "isotope": "67Zn", "quadrupole_coupling_size_MHz": 1.83, "highest_NQR_line_MHz": 0.55}}}, "structure": {"cell": {"a": 3.085, "c": 15.67}, "sites": [["Hf", "1a", 0, 0, 0], ["Pt", "1d", 0.5, 0.5, 0.5], ["Pt", "2h", 0.5, 0.5, 0.1164], ["Pt", "2h", 0.5, 0.5, 0.3108], ["Zn", "2g", 0, 0, 0.2156], ["Zn", "2g", 0, 0, 0.4053]], "relaxed_in": "r²SCAN", "starting_structure": "a calculated one from the Alexandria database"}, "ground_state": {"method": "r²SCAN", "program": "dft", "energy_above_hull_meV_per_atom": 77, "magnetic_order": "none"}, "notes_on_the_results": {"notes": ["By Löwdin's projections in the DFT code, Pt1's d orbitals hold 9.35 electrons, and dxy + dx²−y² − (dxz + dyz)/2 − dz² is +0.03, with z along the axis of Vzz; Pt2's d orbitals hold 9.09 electrons, and dxy + dx²−y² − (dxz + dyz)/2 − dz² is 0.00, with z along the axis of Vzz; Pt3's d orbitals hold 9.35 electrons, and dxy + dx²−y² − (dxz + dyz)/2 − dz² is +0.01, with z along the axis of Vzz. These counts move charge from anions to cations, so they compare only between sites with like neighbours, and to about 0.03 electron. A positive imbalance makes Vzz more positive, but uneven p orbitals, which aren't counted, often outweigh it.", "The gradient at Pt1, Pt2 and Pt3 is what is left of large parts that cancel.", "At Hf, Zn1 and Zn2, a coarser mesh of k-points may change the gradient by up to a quarter, or by 0.04 × 10²¹ V/m² where it is small.", "We haven't compared a gradient at Pt1, Pt2 and Pt3 with measurement, so the known error doesn't cover it."]}, "run_times": {"this_property": ["r²SCAN single point with electric field gradients (10 atoms, 2,646 k-points): 2.5 min on 4 vCPUs (Intel Xeon).", "r²SCAN single point with electric field gradients on a coarser k-mesh as a check (10 atoms, 1,350 k-points): 81 s on 4 vCPUs (Intel Xeon).", "r²SCAN single point (10 atoms, 576 k-points): 51 s on 4 vCPUs (Intel Xeon).", "Together these used 19 vCPU-minutes."]}}